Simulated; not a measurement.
{"property": "XPS core-level shifts at a defect", "host": "rock-salt MgO", "formula": "MgO", "space_group": "Fm-3m", "defect": "Re on a site of Mg", "symbol": "Re_Mg(-1)", "charge": -1, "series": ["Core-level shifts of the host's atoms around a guest on a site of Mg in rock-salt MgO"], "method": "Every value is calculated by DFT, and not measured, in the plane-wave PAW program VASP 6.6.1. The cell has 160 sites, on a lattice from r²SCAN in our DFT code, with one mean-value k-point, a cutoff of 410 eV and the PAW files Mg_GW, O and Re_pv. The start is the lowest state of this charge in an earlier search of many sites, shapes and spins, in r²SCAN and HSE06. Its relaxation is in the meta-GGA r²SCAN, as a closed shell. That state's bonds, charges and core levels are used to choose at most three atoms, within 5.5 Å of the defect. On that structure, r²SCAN, the screened hybrid HSE06 and the GGA PBEsol give each one's binding energy as the difference of two total energies (ΔSCF), without and with a whole core hole. Its electron leaves the cell, the valence electrons relax, and the atoms and the other core electrons are held. The hole has no spin, and there is no spin–orbit coupling. Such an energy holds a constant of the PAW file, so only its shift is given, from a reference in the same supercell. Our own code aligns each cell with the perfect one by its far atoms' core levels, and takes out the potential of a charged defect's images, as Kumagai and Oba's point charges (Phys. Rev. B 89, 195205) in the crystal's calculated static permittivity. Bader charges are from critic2, with the smooth valence density summed in the whole density's basins, so they can differ from all-electron ones. The warm-ups start from neutral atoms' density, which in a charged cell draws a harmless warning from VASP's mixer (BRMIX).", "definitions": "A positive shift is to a higher binding energy. It's that between two peaks of one sample, with one Fermi level, in the limit of few defects. A defect that moves the Fermi level also moves all the peaks together, which isn't counted. A charged defect's own potential is counted, with no screening by free carriers or by a nearby defect of the other sign. The initial-state part is from the Kohn–Sham core level in the ground state, and the screening part is the rest, which is negative where the electrons screen the hole better than at the reference. The final state is the one that an SCF with a closed shell reached, and there are no satellites, widths or intensities. Few atoms lie beside a dilute defect, so a shift doesn't show that its peak could be seen. A small v is a vacancy.", "lab_check": "This method missed its lab check, whose mark was a mean miss of 25%. On 36 shifts of a host's atom with one or two known bonds changed, r²SCAN's mean miss was 0.63 eV, or 56% of the measured shifts' mean size (59% in HSE06 and 52% in PBEsol). Of the 34 that were measured at 0.3 eV or more, it gave 33 the right sign and 1 almost no shift, but it gave the smaller shift of Si–H in silicon the wrong sign. All are lines of O, C, Si, Ge or As, so no metal's line was checked, and none was measured at a lone defect in a bulk crystal. They are of the same bond at a surface, at an interface or in a film, where its strain, screening and charge differ. Our shift was too large in 13 of the 14 where our defect was charged (mostly O–H), and too small in 15 of the 22 where it was neutral. On 6 shifts between two forms of a guest, mostly in heavily doped or implanted samples, r²SCAN's mean miss was 2.55 eV (89%), with every sign right. Most of that miss is from two shifts in SiO₂ between forms of opposite charge, which it made about 2.5 times too large.", "known_error": "In our tests in r²SCAN, a cell about twice as large moved 35 shifts at 16 charged defects by a mean 0.02 eV (1.5% of their mean size) and at most 0.08, and 12 shifts at 6 neutral ones by a mean 0.04 eV (6%) and at most 0.15, at a deep defect in silicon. A cutoff of 600 eV with harder PAW files for the light elements moved 20 shifts by a mean 0.01 eV (0.7%). Like atoms' core levels in the perfect cells differ by up to 0.04 eV, and mostly by under 0.01, so a shift of under 0.1 eV means little. Searching 47 defects again, with three times the random moves, found a state that was over 0.1 eV lower at 5 of their 154 stable charges (3%), all in oxides.", "notes": ["Re's own line isn't given, as this defect is the reference for Re's other forms in this crystal.", "In our test on one pair of gas molecules, the frozen core of this PAW file for Mg made the Mg 2p shift 13% larger than all-electron ΔSCF's in PySCF."], "lines": [{"line": "O 1s", "atom": "O6", "which": "the O whose bonds the defect changes most, or one of several such, which is on or near a site of its own, 2.3 Å from the nearest part of the defect", "neighbours_in_r²SCAN": "5 Mg at 1.98 to 2.08 Å and 1 Re at 2.26 Å", "Bader_charge_in_r²SCAN_e": -1.6, "against": "the line of O in the perfect crystal", "shift_eV": {"r²SCAN": -0.6, "HSE06": -0.54, "PBEsol": -0.51}, "agreement_between_methods": "The three methods agree on the sign. They span 0.09 eV, or 16% of their mean size.", "parts_in_r²SCAN_eV": {"initial_state": -0.33, "screening": -0.27}, "alignment_and_images_included_in_r²SCAN_eV": -0.32, "reference_sites_in_r²SCAN": [{"neighbours": "6 Mg at 2.10 Å", "Bader_charge_e": -1.67}]}, {"line": "Mg 2p", "atom": "Mg20", "which": "of the Mg at and around the defect, the one with the largest initial-state shift, which is on or near a site of its own, 4.2 Å from the nearest part of the defect", "neighbours_in_r²SCAN": "6 O at 1.98 to 2.11 Å", "Bader_charge_in_r²SCAN_e": 1.66, "against": "the line of Mg in the perfect crystal", "shift_eV": {"r²SCAN": -0.52, "HSE06": -0.51, "PBEsol": -0.49}, "agreement_between_methods": "The three methods agree on the sign. They span 0.03 eV, or 6% of their mean size.", "parts_in_r²SCAN_eV": {"initial_state": -0.47, "screening": -0.05}, "alignment_and_images_included_in_r²SCAN_eV": -0.29, "reference_sites_in_r²SCAN": [{"neighbours": "6 O at 2.10 Å", "Bader_charge_e": 1.67}]}], "structure_in_r²SCAN": {"shape": "One Re lies on a 6-fold site of Mg, with 6 O at 2.26 Å.", "largest_force_eV_per_Å": 0.03, "triplet_above_the_closed_shell_at_this_structure_and_k_point_eV": 1.87, "nearest_and_most_shifted_atoms": {"columns": "atom, x, y and z (Å from the defect's middle), Bader charge (e), and initial-state shift (eV; Mg 2p and O 1s) from its own site in the perfect crystal, or for one of the defect's own atoms from its reference", "rows": ["Re1 0.000 0.000 0.000 +0.43 –", "O2 0.000 0.003 -2.257 -1.59 -0.33", "O3 2.258 0.003 0.002 -1.60 -0.33", "O4 0.000 -2.259 0.002 -1.60 -0.33", "O5 -2.259 0.001 -0.001 -1.60 -0.33", "O6 0.000 0.001 2.259 -1.60 -0.33", "O7 0.001 2.259 0.000 -1.60 -0.33", "Mg8 0.000 -2.073 -2.073 +1.67 -0.35", "Mg9 2.075 0.002 -2.073 +1.67 -0.35", "Mg10 2.074 -2.073 0.001 +1.67 -0.35", "Mg11 -2.073 0.002 -2.074 +1.67 -0.35", "Mg12 -2.075 0.002 2.074 +1.67 -0.35", "Mg13 -2.075 -2.074 0.001 +1.67 -0.35", "Mg14 2.074 0.002 2.076 +1.67 -0.35", "Mg15 0.000 -2.074 2.076 +1.67 -0.35", "Mg16 -2.075 2.076 0.000 +1.67 -0.35", "Mg17 0.002 0.002 -4.236 +1.66 -0.47", "Mg18 0.000 -4.237 0.001 +1.66 -0.46", "Mg19 4.237 0.001 0.002 +1.66 -0.47", "Mg20 -4.238 0.001 -0.001 +1.66 -0.47", "Mg21 -0.002 0.001 4.238 +1.66 -0.47", "Mg22 0.000 4.238 0.000 +1.66 -0.46", "O23 -0.001 -2.111 4.220 -1.67 -0.35", "O24 -0.001 2.114 4.220 -1.67 -0.35"]}, "primitive_cell_Å": ["2.1019 -2.1019 0.0000", "-2.1019 0.0000 -2.1019", "2.1019 2.1019 0.0000"], "supercell_matrix": [[1, 4, 5], [-1, -2, 3], [3, -2, -1]], "nearest_image_Å": 12.6}, "run_times": ["r²SCAN relaxation in VASP, with core levels and a triplet's single point (160 atoms): 420 s on 16 vCPUs (AMD EPYC).", "r²SCAN relaxation of the perfect cell in VASP, with core levels and Bader charges (160 atoms): 262 s on 16 vCPUs (AMD EPYC).", "r²SCAN single point in VASP, and its Bader charges in critic2, 2 runs (160 atoms): 221 to 300 s each on 16 vCPUs (AMD EPYC).", "r²SCAN single points without a core hole and with each, in VASP, from a semilocal warm-up, 3 runs (160 atoms): 244 to 303 s each on 16 vCPUs (AMD EPYC).", "HSE06 single point without a core hole, in VASP, from a semilocal warm-up, 2 runs (160 atoms): 462 to 508 s each on 16 vCPUs (AMD EPYC).", "HSE06 single point with a core hole, in VASP, from a semilocal warm-up, 4 runs (160 atoms): 546 to 822 s each on 16 vCPUs (AMD EPYC, Intel Xeon).", "PBEsol single points without a core hole and with each, in VASP, from a semilocal warm-up, 3 runs (160 atoms): 115 to 227 s each on 16 vCPUs (AMD EPYC).", "PBEsol single point without a core hole, in VASP, from a semilocal warm-up (160 atoms): 59 s on 16 vCPUs (AMD EPYC)."]}